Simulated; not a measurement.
{"formula": "SrB4Se7", "space_group": "Pmn2_1", "property": "band gap under pressure", "method": {"name": "r²SCAN, from cells of slightly less and more volume with the shape and atoms relaxed, at 0 K", "program": "dft", "known_error": "In our tests of r²SCAN on nine mostly stiff crystals without moments, the gap's dE/d ln V was on average 1.0 eV from the measured one and its dE/dP 7 meV per GPa, though a soft crystal's error per GPa can be many times that."}, "notes": ["The remaining notes are on the crystal's structure and ground state.", "The gap in r²SCAN is typically 20 to 30% too narrow, by our tests."], "caution": "Some of these results are doubtful; see the notes after them.", "structure": {"cell": {"a": 14.033, "b": 5.852, "c": 5.651}, "sites": [["Sr", "2a", 0, 0.1827, 0], ["B", "4b", 0.1233, 0.6714, 0.3866], ["B", "4b", 0.2479, 0.1746, 0.404], ["Se", "2a", 0, 0.8257, 0.5067], ["Se", "4b", 0.1227, 0.3334, 0.483], ["Se", "4b", 0.1237, 0.7122, 0.024], ["Se", "4b", 0.2429, 0.8363, 0.524]], "relaxed_in": "r²SCAN", "starting_structure": "a calculated one from the Alexandria database"}, "values": {"gap_slope_with_pressure_meV_per_GPa": -9.8, "gap_slope_with_log_volume_eV": 0.54, "least_direct_gap_slope_with_log_volume_eV": 2.7, "hydrostatic_bulk_modulus_GPa": 55.2}, "ground_state": {"method": "r²SCAN", "program": "dft", "energy_above_hull_meV_per_atom": 40, "band_gap_eV": 2.63, "magnetic_order": "none"}, "notes_on_the_results": {"notes": ["With 2% less and more volume (steps of 0.02 in ln V), and the shape and atoms relaxed, the pressure changes by +1.16 and −1.05 GPa, which is a bulk modulus of 55.2 GPa. Each 1% of volume changes a by 0.38%, b by 0.31% and c by 0.31%.", "The r²SCAN gap changes by −10 meV when squeezed and by +12 meV when stretched, so dE/d ln V is 0.54 eV and dE/dP is −9.8 meV per GPa.", "The least direct gap changes by −53 meV when squeezed and by +55 meV when stretched, so its dE/d ln V is 2.70 eV and its dE/dP is −48.8 meV per GPa.", "A slope of under 1 eV in the volume is within the method's error, so even its sign is unsure."]}, "run_times": {"this_property": ["r²SCAN relaxation in a fixed cell, 6 runs (24 atoms, 80 k-points): from 27 s (4 steps) to 69 s (5 steps) on 16 vCPUs, summing to 5.2 min.", "r²SCAN single point with band energies, 3 runs (24 atoms): from 11 s to 27 s (both of those: 18 k-points, bands at 33 k-points) on 16 vCPUs, summing to 57 s.", "Together these used 98 vCPU-minutes."]}}